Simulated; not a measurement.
{"formula": "Sr2MnN3", "space_group": "Cmce", "property": "lattice thermal conductivity", "of": {"temperature_K": 300}, "method": {"name": "the phonons' Boltzmann equation with three-phonon, four-phonon and isotope scattering but none by spins, and wave-like tunnelling between branches, on forces from r²SCAN", "program": "The DFT code, phono3py 4.13 and FourPhonon 1.3, with our own scripts for the force constants", "known_error": "In our test of r²SCAN near 300 K on 44 crystals that are bonded in three dimensions, it lay typically 13% above single crystals' measured values and 50% above polycrystals', and one in ten was off by a factor of 2. None of those was a metal or a magnet, or held hydrogen."}, "notes": ["The crystal is taken as perfectly ordered, and any mixing of its elements on one kind of site, as in a solid solution, would usually lower the conductivity, and greatly if their masses differ widely.", "The conductivity is a mean over directions, for the perfect lattice as it is at 0 K, whether or not that survives to this temperature.", "The force constants were fitted to the forces in 58 randomly displaced supercells, with Born charges found by perturbation theory with PBEsol+U, on the crystal as relaxed in that, with a U of 3.9 eV on Mn.", "The forces are those of the antiferromagnetic state that was calculated, at 0 K. Heat that the spins carry is left out, and so is their scattering of phonons. That scattering would lower the lattice's part, above all where the spins are disordered. In our test at 300 K, MnF₂, MnO and MnTe, and NiO and Fe₂O₃ with a U, came out at 0.7 to 1.4 times their measured conductivities, but Cr₂O₃ at 3.4 times.", "The strongest bonds set the cubic forces' share, which says little of a loosely held atom.", "The carriers' medians are weighted by the heat that each mode carries, and that of the free path needn't be the product of the other two. These medians follow whichever modes still carry the heat, so more scattering can raise them.", "Branches are counted from the lowest at each wavevector.", "The phonons' mesh has 270 wavevectors, and a listed mode's share of the heat is that of all its equivalent wavevectors together. The modes nearest Γ also stand for the longer waves that the mesh misses, so their shares, and those of the lowest frequencies, depend on the mesh.", "Tunnelling between branches is in the conductivity, and is left out of the shares of the heat and of the medians.", "An element's sites are numbered in the order in which the structure lists them.", "The heat capacity and the diffusivity too are the vibrations' alone.", "Wavevectors q are in the reciprocal axes of the conventional cell.", "The remaining notes are on the crystal's structure and ground state.", "r²SCAN can choose the wrong magnetic order, or give one to a crystal that really has none."], "caution": "The crystal's structure or ground state is in some doubt; see the notes after the results.", "structure": {"cell": {"a": 5.578, "b": 10.903, "c": 12.208}, "sites": [["Sr", "8f", 0, 0.0569, 0.1448], ["Sr", "8f", 0, 0.1402, 0.5777], ["Mn", "8f", 0, 0.2457, 0.3355], ["N", "8e", 0.25, 0.281, 0.25], ["N", "8f", 0, 0.089, 0.366], ["N", "8f", 0, 0.1606, 0.9507]], "relaxed_in": "r²SCAN", "starting_structure": "a guess, made by putting other elements into another crystal's structure, and relaxing or resizing it with learned potentials"}, "values": {"conductivity_W_per_m_K": 3.7, "conductivity_by_axis_W_per_m_K": {"a": 4.1, "b": 3.2, "c": 3.7}, "isotopically_pure_conductivity_W_per_m_K": 3.7, "conductivity_in_100_nm_grains_W_per_m_K": 2.7, "conductivity_by_axis_within_one_100_nm_grain_W_per_m_K": {"a": 3.2, "b": 2.1, "c": 2.7}, "frequency_below_which_heat_is_carried_in_100_nm_grains_cm-1": {"50%": 71, "90%": 340}, "percent_of_heat_by_the_lowest_three_branches_in_100_nm_grains": 47, "lattice_thermal_diffusivity_mm2_per_s": 1.7, "isochoric_heat_capacity_MJ_per_m3_K": 2.14, "heat_carriers": {"median_free_path_nm": 31, "median_speed_km_per_s": 2.9, "median_lifetime_ps": 8.2, "percent_of_heat_capacity_that_carries_half_the_heat": 0.73}, "frequency_below_which_heat_is_carried_cm-1": {"50%": 59, "90%": 282}, "percent_of_heat_by_frequency_cm-1": {"0 to 50": 40, "50 to 100": 35, "100 to 150": 10, "150 to 200": 2, "200 to 250": 2, "250 to 300": 3, "300 to 350": 2, "350 to 400": 1, "400 to 450": 1, "over 450": 5}, "percent_of_heat_by_branch": {"1": 23, "2": 21, "3": 13, "4": 4, "5": 12, "6": 1, "7 to 72": 26}, "modes_that_carry_the_most_heat": [{"branch": 3, "at": "q = (0, 1/5, 0)", "equivalent_wavevectors": 2, "frequency_cm-1": 36, "speed_km_per_s": 5.7, "lifetime_ps": 34, "percent_of_heat": 3.9}, {"branch": 5, "at": "q = (0, 1/5, 1/3)", "equivalent_wavevectors": 4, "frequency_cm-1": 65, "speed_km_per_s": 5.6, "lifetime_ps": 9.8, "percent_of_heat": 2.8}, {"branch": 5, "at": "q = (0, 0, 1/3)", "equivalent_wavevectors": 2, "frequency_cm-1": 59, "speed_km_per_s": 6.1, "lifetime_ps": 12, "percent_of_heat": 2.7}, {"branch": 5, "at": "q = (1/9, 1/5, 1/3)", "equivalent_wavevectors": 8, "frequency_cm-1": 73, "speed_km_per_s": 5.2, "lifetime_ps": 6.4, "percent_of_heat": 2.6}, {"branch": 2, "at": "q = (0, 1/5, 0)", "equivalent_wavevectors": 2, "frequency_cm-1": 17, "speed_km_per_s": 2.8, "lifetime_ps": 92, "percent_of_heat": 2.6}, {"branch": 2, "at": "q = (1/9, 0, 0)", "equivalent_wavevectors": 2, "frequency_cm-1": 22, "speed_km_per_s": 3.3, "lifetime_ps": 57, "percent_of_heat": 2.5}, {"branch": 1, "at": "q = (1/9, 1/5, 1/3)", "equivalent_wavevectors": 8, "frequency_cm-1": 42, "speed_km_per_s": 3.3, "lifetime_ps": 13, "percent_of_heat": 2.2}, {"branch": 3, "at": "q = (1/9, 0, 0)", "equivalent_wavevectors": 2, "frequency_cm-1": 41, "speed_km_per_s": 5.9, "lifetime_ps": 15, "percent_of_heat": 2.2}], "heat_capacity_weighted_anharmonic_linewidth_percent_of_frequency": 2.3, "cubic_forces_at_classical_thermal_displacements_percent_of_harmonic": 15, "four_phonon_percent_of_heat_carrying_phonons_scattering": 9, "tunnelling_percent_of_conductivity": 9}, "ground_state": {"method": "r²SCAN", "program": "dft", "energy_above_hull_meV_per_atom": 8, "magnetic_order": "antiferromagnetic"}, "notes_on_the_results": {"notes": ["The conductivity would be 10% higher without four-phonon scattering, and 1% lower in the relaxation-time approximation.", "Our own correction for the longest sound waves, which phono3py's mesh samples poorly, gives 14% of the conductivity.", "The grains' walls are taken to scatter every phonon. The conductivity in grains includes 0.32 W/(m K) of tunnelling, which was calculated again with the walls' scattering added to the modes' widths. The values by axis within one grain include tunnelling.", "Tunnelling isn't calculated again for the mean values without four-phonon scattering and with one isotope of each element, but is held at 0.32 W/(m K).", "By the fitted force constants, the lowest optical mode at Γ is 67 cm⁻¹, moving the atoms mostly along a, with 73% of its kinetic energy on Sr (39% on Sr2 and 34% on Sr1) and 22% on N (12% on N1 and 10% on N2); and the lowest mode of the waves that double the cell, at q = (0, 0, 1/2), is 41 cm⁻¹, moving the atoms mostly along a, with 68% of its kinetic energy on Sr (35% on Sr2 and 32% on Sr1), 16% on Mn and 16% on N. A mode can be low because its atoms are heavy, so these shares needn't show which atom is held most loosely.", "A separate calculation of its harmonic spectrum, by frozen waves, found no imaginary mode at its own wavevectors.", "The remaining notes are on the crystal's structure and ground state.", "The crystal's relaxation began in space group C2/c with 24 atoms in the primitive cell, and ended within 0.03 Å of the higher symmetry of space group Cmce.", "The crystal lies 8 meV per atom above another structure of this formula, one built by analogy with a form of Sr₂CrN₃, in space group P-1.", "Without a U, the gap in r²SCAN of a compound with moments on an open d shell can be several times too narrow."]}, "run_times": {"this_property": ["Drawing of randomly displaced supercells: 1 s on 4 vCPUs (AMD EPYC).", "r²SCAN single point, 62 runs (spin-polarised): from 22 s (72 atoms, 2×2×2 k-mesh) to 3.1 min (120 atoms, 2×2×2 k-mesh) on 16 vCPUs, summing to 68 min.", "PBEsol+U single point, 4 runs (24 atoms, spin-polarised): from 20 s (16 k-points, light settings) to 43 s (32 k-points) on 4 vCPUs (Intel Xeon), summing to 1.9 min.", "PBEsol+U single point, 2 runs (24 atoms, spin-polarised): 32 s (147 k-points) and 41 s (128 k-points) on 16 vCPUs (Intel Xeon).", "PBEsol+U search for the lowest filling of the orbitals, 2 runs (24 atoms, 12 k-points, spin-polarised, light settings): 34 to 37 s each on 4 vCPUs (Intel Xeon).", "PBEsol+U relaxation (24 atoms, 81 k-points, spin-polarised, 6 steps): 37 s on 16 vCPUs (Intel Xeon).", "PBEsol+U single point with band energies, 2 runs (24 atoms, 147 k-points, spin-polarised): 31 s (bands at 4 k-points) and 70 s (bands at 79 k-points) on 16 vCPUs (Intel Xeon).", "PBEsol+U DFPT permittivity and Born charges with their ground state (24 atoms, 147 k-points, further k-points of its own for the field's response, spin-polarised): 4.9 min on 16 vCPUs (Intel Xeon).", "phono3py and FourPhonon, phonon Boltzmann transport with three-phonon scattering and randomly sampled four-phonon processes, after a fit of force constants to given forces (24 atoms, 270 three-phonon q-points): 5.0 min on 16 vCPUs (AMD EPYC).", "Together these used 22 vCPU-hours."]}}